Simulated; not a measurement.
{"formula": "Sr5MnS6", "space_group": "C2/m", "property": "orbital make-up of the electronic states", "method": {"name": "r²SCAN+rVV10, with Löwdin's projections of the states", "program": "our DFT code", "known_error": "In our tests on 61 crystals, our DFT code and VASP agreed within 0.05 eV on a centre and 1 point on a share nine times in ten, but another choice of orbitals often changes a share by 10 to 60% of itself, and typically moves a centre by 0.1 eV, or by 0.3 for an early metal's d and 0.7 for a metal's p."}, "notes": ["Our DFT code projects the states on free atoms' orbitals, made orthogonal by Löwdin's method, and our own script averages over energy, so counts and shares are approximate.", "A shell's centre is the mean energy of the middle 80% of its filled states, over all its element's atoms, and its marks are the means around their 10% and 90% points. Its count includes its share of the bonds, so a formally empty shell has one too.", "Energies are from the valence-band top, and states are counted down to −12 eV, or −17 for S 3p. A shell may have gaps between its marks, so its centre is a mean and needn't be a level. Weight in a distant band can pull a mark far out, and the centre too.", "The shares of the highest filled and the lowest empty state are means over any states that are degenerate with them. Those within 0.3 eV can differ, since a flatter band nearby can outweigh that state.", "The rest of the states lies in shells that aren't named, such as most elements' outer s, or in no orbital, as between the atoms. Most metals' empty p shells aren't projected on, so their neighbours' counts and shares take in part of that weight.", "The empty d shell of Sr is projected on for the shares, and not for the counts.", "The d shell of Sr is wide enough to take in part of the neighbours' states, so its weight in the filled states can be too high.", "The remaining notes are on the crystal's structure and ground state.", "Without a U, the gap in r²SCAN+rVV10 of a compound with moments on an open d shell can be several times too narrow.", "r²SCAN+rVV10 can choose the wrong magnetic order, or give one to a crystal that really has none."], "structure": {"cell": {"a": 7.214, "b": 12.503, "c": 7.204, "beta": 109.49}, "sites": [["Sr", "2a", 0, 0, 0], ["Sr", "4g", 0, 0.3324, 0], ["Sr", "4h", 0, 0.1664, 0.5], ["Mn", "2d", 0, 0.5, 0.5], ["S", "4i", 0.2661, 0, 0.7366], ["S", "8j", 0.2378, 0.3421, 0.7396]], "relaxed_in": "r²SCAN+rVV10", "starting_structure": "a calculated one from the Alexandria database"}, "values": {"filled_shells": {"Mn 3d": {"electrons_per_atom": 5.3, "centre_eV": -2.37, "lower_mark_eV": -2.9, "upper_mark_eV": -0.6}, "S 3p": {"electrons_per_atom": 5.4, "centre_eV": -1.48, "lower_mark_eV": -2.7, "upper_mark_eV": -0.6}}, "shares_within_0.3_eV_of_the_valence_band_top_percent": {"S 3p": 66, "Mn 3d": 23, "Sr 4d": 6, "the rest": 4}, "shares_within_0.3_eV_of_the_conduction_band_bottom_percent": {"Sr 4d": 67, "Mn 3d": 26, "S 3p": 3, "the rest": 5}, "shares_of_the_highest_filled_state_percent": {"S 3p": 69, "Mn 3d": 22, "Sr 4d": 6, "the rest": 4}, "shares_of_the_lowest_empty_state_percent": {"Sr 4d": 75, "Mn 3d": 20, "S 3p": 1, "the rest": 4}}, "ground_state": {"method": "r²SCAN+rVV10", "program": "our DFT code", "energy_above_hull_meV_per_atom": 72, "magnetic_order": "antiferromagnetic"}, "notes_on_the_results": {"notes": ["The remaining notes are on the crystal's structure and ground state.", "The spins lie 7.2 Å or more apart and hardly couple, so they would be paramagnetic at all but the lowest temperatures."]}, "run_times": {"this_property": ["Our DFT code, r²SCAN+rVV10 single point with density of states, 2 runs (24 atoms, 48 k-points, 324-point k-mesh for the density of states, spin-polarised): 89 to 90 s each on 16 vCPUs (AMD EPYC).", "Of these, the runs added for the analysis of the shells (methods run: r²SCAN+rVV10) used 24 vCPU-minutes.", "Of these, the runs added for the analysis of the band edges (methods run: r²SCAN+rVV10) used 24 vCPU-minutes.", "A calculation may also rest on runs that weren't added for it."]}}